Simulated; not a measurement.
{"formula": "Y2Rh5SiB2", "space_group": "P4/mbm", "property": "electric field gradients and quadrupole couplings", "method": {"name": "r²SCAN", "program": "dft", "known_error": "In our tests on 74 crystals, 83 quadrupole couplings of various elements lay typically 10% from the measured ones, and within 25% four times in five, though small ones can be far off."}, "notes": ["The gradients are for atoms at rest. Vzz is the tensor's principal value of largest size. A coupling is the size of eQVzz/h, for the isotope's tabulated quadrupole moment Q (Stone, IAEA, INDC(NDS)-0833, 2021). A site's number counts its element's sites in the structure's order."], "caution": "Some of these results are doubtful; see the notes after them.", "structure": {"cell": {"a": 9.308, "c": 3.204}, "sites": [["Y", "4g", 0.1759, 0.6759, 0], ["Rh", "2c", 0, 0.5, 0.5], ["Rh", "8j", 0.069, 0.215, 0.5], ["Si", "2a", 0, 0, 0], ["B", "4g", 0.3783, 0.8783, 0]], "relaxed_in": "r²SCAN", "starting_structure": "a calculated one from the Alexandria database"}, "values": {"sites": {"Y": {"Vzz_1e21_V_per_m2": -7.83, "asymmetry": 1.0}, "Rh1": {"Vzz_1e21_V_per_m2": -8.43, "asymmetry": 0.42}, "Rh2": {"Vzz_1e21_V_per_m2": -4.43, "asymmetry": 0.1}, "Si": {"Vzz_1e21_V_per_m2": 2.75, "asymmetry": 0.0}, "B": {"Vzz_1e21_V_per_m2": -0.37, "asymmetry": 0.05, "Vzz_axis": "along c", "isotope": "11B", "quadrupole_coupling_size_MHz": 0.361, "highest_NQR_line_MHz": 0.181}}}, "ground_state": {"method": "r²SCAN", "program": "dft", "energy_above_hull_meV_per_atom": 42, "magnetic_order": "none"}, "notes_on_the_results": {"notes": ["By Löwdin's projections, B's p orbital along the axis of Vzz holds 0.88 electrons, and the two across it 0.84 each on average. These counts move charge from anions to cations, so they compare only between sites with like neighbours, and to about 0.03 electron. In our tests an imbalance of under 0.2 electron followed the gradient poorly.", "At Y, Rh1, Rh2 and Si, a coarser mesh of k-points may change the gradient by up to a quarter, or by 0.04 × 10²¹ V/m² where it is small.", "Where the asymmetry is near 1, Vzz's sign and axis say little."]}, "run_times": {"this_property": ["r²SCAN single point with electric field gradients, 2 runs (20 atoms): 12 s (650 k-points) and 12 s (324 k-points) on 16 vCPUs (Intel Xeon).", "r²SCAN single point (20 atoms, 324 k-points): 27 s on 16 vCPUs (Intel Xeon).", "Together these used 14 vCPU-minutes."]}}